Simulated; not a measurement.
{"material": "amorphous Al₂SiO₅", "defect": "Nb in place of Al", "method": "These results are calculated by density functional theory, in the hybrid HSE06 unless a key names another functional. The film is modelled by 6 periodic cells, with no surface, which were chosen from 8 for a low energy, a wide gap and few dangling bonds. First the learned potential PET-MAD-S 1.6 quenched them from the melt at about 70 K/ps, with springs to keep hot anions from pairing. r²SCAN then aged each by keeping whichever of over 100 local disturbances lowered it, and r²SCAN+rVV10 relaxed it to zero stress. Plain r²SCAN then relaxed its atoms once more. Each site is a random Al atom of a cell. The film only relaxes about the defect, and isn't melted or annealed with it, so an impurity that was there during growth may be bonded otherwise. Our plane-wave PAW DFT code relaxed each charge at fixed volume and spin, first in r²SCAN (500 eV) from distorted starts and from the neighbouring charges' structures, and then in HSE06 (450 eV) from the best of those, at the k-point (¼, ¼, ¼), with Γ too for the band edges. Spin–orbit coupling and zero-point motion are left out. Charged cells have Kumagai and Oba's correction, and vertical levels that of Gake et al., both in our own code, with the film's dielectric constants from perturbation theory in r²SCAN, at Γ in one to three of its cells.", "known_error": "In our tests, mostly on vacancies, H and main-group guests in oxides and nitrides, a site's thermodynamic level in HSE06 moved by 0.05 eV in VASP at the same structures (root mean square), by 0.2 in a cell four times as large, and by 0.2 with 60% more starts, which moved a mean of six sites by 0.1. Most hardly moved, and a few by 1 eV or more. Those starts moved HSE06's vertical levels by 0.4 eV, and formation energies in both HSE06 and r²SCAN by 0.2, apart from two sites in Si₃N₄. Where we compared them, HSE06's gaps of such cells lay from about 1.5 eV under measured ones (SiO₂ and AlN) to about 1 over (Nb₂O₅), so whether a level near an edge is in a real film's gap isn't settled.", "check_against_measurements": "In HSE06, eleven vertical levels in amorphous oxides were 0.9 eV from measured absorption, photoemission and detrapping energies (root mean square), which misses our bar of 0.6, though an absorption also has the attraction that these leave out. The error in a change was 1.2 eV, against 2.1 for predicting none. HSE06's thermodynamic levels in two silicate glasses failed against redox potentials in melts: under 80% of pairs were in order, and changes were worse than predicting none. A melt compensates each charge and these cells don't, and the errors follow the defect's charge, by about 1 eV for each unit.", "warnings": ["Some of these results are doubtful; see the notes after them."], "definitions": "A level is the Fermi level at which two relaxed charges are equal in energy, whatever barrier lies between them. A vertical level keeps the atoms of its first charge, and has no attraction between electron and hole. Each method's edges are its own highest filled and lowest empty levels of the same cell with nothing added. They can be tail states, and they and the film's own traps can lie on the miscoordinated atoms that a fast quench leaves. U is the level at which a charge gains an electron less that at which it loses one. It is given only at sites where every carrier is on or beside the defect, and the spin on the Nb changes in both steps with no bond between anions made or broken, so its mean needn't be the difference of the mean levels. A carrier counts as spread if under about half of it lies in a sphere of 15 atoms' volume. So small a cell can't hold a shallow, hydrogen-like state. A state with no unpaired electron is spin-restricted. Each method has its own state of each charge, which is the lowest that it found, except that one with a spread carrier has to be 0.7 eV lower to count, and one with a carrier trapped elsewhere 0.5 eV. Charges that weren't tried can be lower, as the film itself can trap further carriers. A bond is any contact within 0.45 Å of the covalent radii's sum that no third atom bridges at over 80°. Formation energies have the Fermi level at the method's own valence edge, and exchange atoms with bcc Nb and fcc Al. They leave out what the glass itself gained, where undoing the defect shows a gain. If the Nb held all the change, its formal valence would be the charge plus 3. An atom's spin or share is that in its Voronoi cell.", "charges_tried": ["+2", "+1", "0", "−1"], "site": "2 of 6", "place_angstrom": [1.14, 9.15, 8.44], "bonds_of_the_Al_that_was_there_in_r2scan": "O at 1.83, O at 1.84, O at 1.85, O at 1.90, O at 1.93 Å", "the_host_cells_atoms_by_number_of_bonds_in_r2scan": {"Al": {"4": 16, "5": 11, "6": 1}, "O": {"2": 30, "3": 38, "4": 2}, "Si": {"4": 13, "5": 1}}, "structure_before_relaxing_made_from_the_r2scan_host": {"lattice_angstrom": [[11.079, -0.088, 0.298], [-0.092, 10.997, 0.283], [0.301, 0.283, 11.0]], "positions_angstrom": {"Al1": [8.32, 9.48, 2.45], "Al2": [10.05, 2.22, 4.57], "Al3": [3.9, 4.94, 5.6], "Al4": [10.62, 6.99, 7.63], "Al5": [11.02, 3.93, 8.86], "Al6": [6.73, 7.76, 1.26], "Al7": [3.5, 9.99, 9.4], "Al8": [7.45, 3.25, 11.13], "Al9": [9.58, 10.1, 8.43], "Al10": [2.56, 9.08, 6.22], "Al11": [9.04, 7.84, 9.87], "Al12": [9.25, 2.22, 7.67], "Al13": [9.83, 6.77, 1.88], "Al14": [8.51, 3.86, 2.86], "Al15": [9.54, 1.32, 1.43], "Al16": [9.08, 5.54, 4.96], "Al17": [2.67, 10.23, 3.21], "Al18": [0.98, 4.23, 3.86], "Al19": [1.66, 1.98, 1.41], "Al20": [7.14, 1.62, 5.82], "Al21": [6.53, 9.28, 9.59], "Al22": [8.64, 0.31, 10.36], "Al23": [6.57, 4.61, 5.22], "Al24": [4.54, 7.04, 9.1], "Al25": [0.09, 7.11, 4.33], "Al26": [6.05, 2.32, 2.96], "Al27": [8.04, 5.15, 8.1], "O28": [1.95, 9.27, 10.18], "O29": [0.46, 5.68, 8.0], "O30": [9.19, 2.15, 3.0], "O31": [6.58, 2.79, 4.61], "O32": [3.12, 4.11, 4.31], "O33": [7.68, 5.02, 3.88], "O34": [10.85, 0.31, 4.79], "O35": [7.87, 5.13, 6.3], "O36": [8.77, 2.04, 11.02], "O37": [8.8, 9.84, 4.04], "O38": [9.01, 0.75, 8.56], "O39": [4.33, 9.93, 3.52], "O40": [2.69, 5.3, 6.7], "O41": [7.09, 3.27, 1.89], "O42": [9.29, 3.86, 8.23], "O43": [2.78, 7.23, 0.8], "O44": [4.39, 2.6, 2.6], "O45": [6.68, 2.18, 7.42], "O46": [2.12, 1.47, 8.75], "O47": [9.19, 9.67, 6.52], "O48": [2.08, 0.93, 2.95], "O49": [10.76, 4.17, 10.54], "O50": [5.41, 6.93, 7.6], "O51": [6.47, 0.67, 2.85], "O52": [2.1, 10.29, 4.94], "O53": [2.97, 2.56, 10.99], "O54": [4.42, 0.45, 9.49], "O55": [5.19, 3.97, 6.36], "O56": [4.92, 6.14, 10.51], "O57": [1.19, 8.13, 6.9], "O58": [0.13, 1.49, 0.96], "O59": [1.9, 1.23, 6.1], "O60": [2.02, 9.55, 1.78], "O61": [4.74, 0.02, 0.97], "O62": [0.26, 10.78, 8.01], "O63": [2.81, 6.72, 8.91], "O64": [0.75, 2.51, 4.41], "O65": [9.88, 6.75, 10.98], "O66": [11.14, 8.75, 4.73], "O67": [10.19, 6.49, 6.04], "O68": [4.82, 8.81, 9.49], "O69": [8.16, 4.76, 10.61], "O70": [8.91, 10.67, 1.36], "O71": [9.78, 6.63, 3.64], "O72": [10.52, 8.4, 8.78], "O73": [4.28, 3.05, 8.61], "O74": [5.27, 7.12, 1.75], "O75": [6.09, 2.35, 10.58], "O76": [10.08, 4.07, 4.4], "O77": [3.99, 8.23, 5.79], "O78": [9.46, 4.86, 1.74], "O79": [6.57, 9.38, 2.09], "O80": [3.86, 5.07, 1.9], "O81": [1.8, 3.55, 2.3], "O82": [0.22, 7.73, 1.23], "O83": [6.73, 8.28, 5.76], "O84": [7.4, 9.39, 8.09], "O85": [1.94, 4.03, 8.9], "O86": [8.38, 7.82, 1.85], "O87": [5.28, 6.05, 5.12], "O88": [7.28, 7.98, 10.51], "O89": [6.83, 10.92, 5.97], "O90": [6.76, 10.86, 10.44], "O91": [8.91, 6.65, 8.48], "O92": [9.09, 9.67, 10.1], "O93": [6.51, 4.49, 8.61], "O94": [1.26, 5.91, 4.01], "O95": [2.74, 9.84, 7.84], "O96": [8.93, 1.95, 5.95], "O97": [11.11, 2.34, 7.89], "Si98": [5.34, 7.43, 6.08], "Si99": [1.15, 1.21, 7.51], "Si100": [1.43, 0.9, 4.54], "Si101": [9.64, 5.13, 11.1], "Si102": [5.55, 0.85, 10.54], "Si103": [7.43, 9.55, 6.48], "Si104": [10.03, 9.82, 5.03], "Si105": [1.62, 8.35, 0.8], "Si106": [2.1, 5.53, 8.14], "Si107": [5.66, 3.39, 7.85], "Si108": [2.92, 2.74, 9.41], "Si109": [3.39, 3.83, 2.73], "Si110": [5.46, 10.49, 2.56], "Si111": [4.12, 6.33, 0.95], "Nb112": [1.14, 9.15, 8.44]}}, "gap_in_hse06_ev": 5.74, "gap_in_r2scan_ev": 4.62, "levels": [{"charges": "+2/+1", "above_valence_edge_in_hse06_ev": 1.97, "below_conduction_edge_in_hse06_ev": 3.77, "above_valence_edge_in_r2scan_ev": 1.32}, {"charges": "+1/0", "above_valence_edge_in_hse06_ev": 3.51, "below_conduction_edge_in_hse06_ev": 2.23, "above_valence_edge_in_r2scan_ev": 2.71}, {"charges": "0/−1", "above_valence_edge_in_hse06_ev": 5.16, "below_conduction_edge_in_hse06_ev": 0.59, "above_valence_edge_in_r2scan_ev": 4.25}], "vertical_levels": [{"from_charge": "+2", "to_charge": "+1", "above_valence_edge_in_hse06_ev": 3.42, "below_conduction_edge_in_hse06_ev": 2.33}, {"from_charge": "+1", "to_charge": "+2", "above_valence_edge_in_hse06_ev": 0.62, "below_conduction_edge_in_hse06_ev": 5.13}, {"from_charge": "+1", "to_charge": "0", "above_valence_edge_in_hse06_ev": 4.86, "below_conduction_edge_in_hse06_ev": 0.88}, {"from_charge": "0", "to_charge": "+1", "above_valence_edge_in_hse06_ev": 1.97, "below_conduction_edge_in_hse06_ev": 3.77}, {"from_charge": "0", "to_charge": "−1", "above_valence_edge_in_hse06_ev": 6.21, "below_conduction_edge_in_hse06_ev": -0.47, "notes_on_hse06": ["Here it lies within the conduction band."]}, {"from_charge": "−1", "to_charge": "0", "above_valence_edge_in_hse06_ev": 3.94, "below_conduction_edge_in_hse06_ev": 1.8}], "u_by_charge_in_hse06_ev": {"+1": 1.54, "0": 1.64}, "states_in_hse06": [{"charge": "+2", "unpaired_electrons": 0, "lowest_of_the_charges_tried_at_fermi_levels": "below 1.97 eV", "formation_energy_in_r2scan_ev": -1.07, "correction_included_in_hse06_ev": 1.41, "bonds_of_the_added_Nb": "O at 1.78, O at 1.90, O at 1.99, O at 2.10, O at 2.15, O at 2.20 Å", "unpaired_electrons_tried_in_either_method": [0], "starts": {"HSE06": 1, "r²SCAN": 7}, "largest_force_ev_per_angstrom": 0.039, "relaxed_positions_of_atoms_that_moved_over_0.15_angstrom": {"Al4": [10.2, 6.65, 7.69], "Al7": [3.52, 10.14, 9.5], "Al10": [2.93, 9.4, 6.09], "Al11": [8.84, 7.77, 9.98], "Al17": [2.7, 10.37, 3.15], "Al24": [4.41, 7.14, 9.08], "Al27": [7.92, 5.01, 8.16], "O29": [0.37, 5.59, 7.92], "O40": [2.8, 5.42, 6.8], "O43": [2.54, 7.1, 0.9], "O52": [2.16, 10.42, 4.89], "O56": [4.59, 6.15, 10.43], "O57": [1.64, 8.24, 6.64], "O62": [0.32, 10.63, 8.0], "O63": [2.47, 6.95, 8.83], "O72": [10.59, 8.21, 8.45], "O74": [5.07, 7.24, 1.61], "O77": [4.28, 8.47, 5.77], "O82": [0.08, 7.89, 1.19], "O83": [6.9, 8.17, 5.82], "O91": [8.69, 6.58, 8.57], "O92": [9.21, 9.52, 10.01], "O95": [2.86, 9.94, 7.85], "Si111": [3.96, 6.32, 0.94], "Nb112": [1.36, 8.72, 8.34]}}, {"charge": "+1", "unpaired_electrons": 1, "carriers": "on or beside the defect", "lowest_of_the_charges_tried_at_fermi_levels": "above 1.97 eV and below 3.51 eV", "formation_energy_in_r2scan_ev": 0.25, "correction_included_in_hse06_ev": 0.44, "bonds_of_the_added_Nb": "O at 1.82, O at 2.06, O at 2.10, O at 2.11, O at 2.14, O at 2.36 Å", "atoms_with_most_spin": [{"atom": "Nb112", "spin": 0.79}], "unpaired_electrons_tried_in_either_method": [1], "starts": {"HSE06": 1, "r²SCAN": 8}, "largest_force_ev_per_angstrom": 0.038, "relaxed_positions_of_atoms_that_moved_over_0.15_angstrom": {"Al4": [10.2, 6.69, 7.69], "Al7": [3.59, 10.1, 9.46], "Al10": [2.84, 9.33, 6.16], "Al24": [4.4, 7.13, 9.08], "Al27": [7.92, 4.99, 8.14], "O28": [2.15, 9.33, 10.29], "O43": [2.73, 7.18, 0.94], "O56": [4.7, 6.15, 10.44], "O57": [1.46, 8.31, 6.73], "O63": [2.56, 6.91, 8.87], "O72": [10.35, 8.24, 8.5], "O77": [4.15, 8.36, 5.7], "O91": [8.69, 6.51, 8.56], "O95": [2.97, 9.91, 7.84], "Nb112": [1.26, 8.84, 8.46]}}, {"charge": "0", "unpaired_electrons": 2, "carriers": "on or beside the defect", "lowest_of_the_charges_tried_at_fermi_levels": "above 3.51 eV and below 5.16 eV", "formation_energy_in_r2scan_ev": 2.96, "bonds_of_the_added_Nb": "O at 2.06, O at 2.09, O at 2.10, O at 2.13, O at 2.28, O at 2.42 Å", "atoms_with_most_spin": [{"atom": "Nb112", "spin": 1.59}], "unpaired_electrons_tried_in_either_method": [0, 2], "starts": {"HSE06": 1, "r²SCAN": 12}, "largest_force_ev_per_angstrom": 0.032, "relaxed_positions_of_atoms_that_moved_over_0.15_angstrom": {"Al17": [2.74, 10.27, 3.38], "O28": [2.26, 9.39, 10.5], "O39": [4.42, 10.05, 3.59], "O40": [2.8, 5.36, 6.82], "O43": [2.84, 7.15, 1.03], "O50": [5.26, 7.0, 7.61], "O51": [6.56, 0.68, 2.72], "O57": [1.19, 7.98, 6.84], "O60": [2.03, 9.42, 2.12], "O63": [2.62, 6.87, 8.97], "O72": [10.28, 8.38, 8.52], "O74": [5.39, 6.95, 1.73], "O80": [3.96, 4.92, 1.86], "O95": [2.83, 9.72, 7.91], "Si105": [1.75, 8.33, 1.0], "Nb112": [1.17, 8.79, 8.77]}}, {"charge": "−1", "unpaired_electrons": 3, "carriers": "on or beside the defect", "lowest_of_the_charges_tried_at_fermi_levels": "above 5.16 eV", "formation_energy_in_r2scan_ev": 7.21, "correction_included_in_hse06_ev": 0.1, "bonds_of_the_added_Nb": "O at 2.15, O at 2.16, O at 2.18, O at 2.25, O at 2.38, O at 2.40 Å", "atoms_with_most_spin": [{"atom": "Nb112", "spin": 2.26}, {"atom": "O28", "spin": 0.1, "from_the_added_atom_angstrom": 2.3, "bonds": "Si at 1.67, Al at 1.79, Nb at 2.25 Å"}], "other_minima": [{"uncorrected_energy_over_this_in_hse06_ev": 0.2, "unpaired_electrons": 3}, {"uncorrected_energy_over_this_in_hse06_ev": 0.39, "unpaired_electrons": 1}], "unpaired_electrons_tried_in_either_method": [1, 3], "starts": {"HSE06": 3, "r²SCAN": 14}, "largest_force_ev_per_angstrom": 0.034, "relaxed_positions_of_atoms_that_moved_over_0.15_angstrom": {"Al17": [2.75, 10.25, 3.41], "O28": [2.28, 9.44, 10.58], "O39": [4.44, 10.1, 3.63], "O40": [2.8, 5.3, 6.82], "O43": [2.81, 7.1, 1.0], "O50": [5.27, 7.01, 7.59], "O51": [6.57, 0.69, 2.7], "O57": [1.13, 7.95, 6.68], "O60": [2.08, 9.34, 2.19], "O63": [2.66, 6.84, 8.93], "O72": [10.22, 8.4, 8.5], "O74": [5.37, 6.96, 1.72], "O77": [3.9, 8.2, 5.67], "O80": [3.98, 4.9, 1.83], "O91": [8.91, 6.49, 8.51], "O95": [2.97, 9.7, 7.88], "Si105": [1.74, 8.32, 1.01], "Nb112": [1.22, 8.75, 8.71]}}], "notes_on_the_results": {"warnings": ["HSE06 often shares a hole between two O in silica, as at five of our six sites of Al there, where spin resonance finds it on one."]}}